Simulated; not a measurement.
{"formula": "YNiSb", "space_group": "F-43m", "property": "elastic stiffness", "method": {"name": "r²SCAN, from the stresses under strains of about 1% with the atoms relaxed, at 0 K", "program": "dft", "known_error": "In our tests of r²SCAN on semiconductors and insulators without moments, the bulk modulus was typically 6% from the measured one (167 crystals), and the shear modulus 4%, mostly too high (57)."}, "notes": ["The constants are the independent ones, in Voigt's notation.", "The first three moduli are a polycrystal's, as Hill's means of Reuss's and Voigt's bounds, and they give the sound speeds and the Debye temperature. The hydrostatic bulk modulus is a single crystal's, in the limit of zero pressure. The minimum conductivity is Cahill's estimate of what vibrations alone would carry in the same solid fully disordered, at high temperature, and isn't the crystal's.", "An elastically stable crystal can still have unstable vibrations.", "The values leave out spin–orbit coupling."], "caution": "The crystal's structure or ground state is in some doubt; see the notes after the results.", "structure": {"cell": {"a": 6.33}, "sites": [["Y", "4a", 0, 0, 0], ["Ni", "4c", 0.25, 0.25, 0.25], ["Sb", "4b", 0.5, 0.5, 0.5]], "relaxed_in": "r²SCAN", "starting_structure": "a measured one from the Crystallography Open Database"}, "values": {"bulk_modulus_GPa": 98.0, "shear_modulus_GPa": 61.2, "young_modulus_GPa": 152, "poisson_ratio": 0.24, "elastically_stable": true, "elastic_constants_GPa": {"C11": 205, "C12": 44.8, "C44": 51.1}, "density_g_per_cm3": 7.05, "hydrostatic_bulk_modulus_GPa": 98.0, "bulk_modulus_bounds_GPa": [98.0, 98.0], "shear_modulus_bounds_GPa": [59.8, 62.6], "universal_anisotropy_index": 0.24, "bulk_over_shear_modulus": 1.6, "young_moduli_along_x_y_z_GPa": [189, 189, 189], "linear_compressibilities_along_x_y_z_per_TPa": [3.4, 3.4, 3.4], "longitudinal_sound_speed_km_per_s": 5.05, "transverse_sound_speed_km_per_s": 2.95, "mean_sound_speed_km_per_s": 3.27, "debye_temperature_K": 352, "minimum_lattice_thermal_conductivity_W_per_m_K": 0.8}, "ground_state": {"method": "r²SCAN", "program": "dft", "energy_above_hull_meV_per_atom": 0, "magnetic_order": "none"}, "notes_on_the_results": {"notes": ["The remaining notes are on the crystal's structure and ground state.", "Without spin–orbit coupling, a narrow gap in r²SCAN of a compound of Sb, Te, Hg or Tl can be too wide as well as too narrow."]}, "run_times": {"this_property": ["r²SCAN relaxation in a fixed cell for the elastic constants, 2 runs (3 atoms, 17×17×17 k-mesh, 4 steps): 34 to 48 s each on 16 vCPUs (AMD EPYC)."]}}